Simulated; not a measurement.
{"formula": "MgGaVO4", "space_group": "P4_122", "property": "relaxed structure and formation energy", "method": {"name": "r²SCAN+U (U = 1 eV on V)", "program": "dft", "known_error": "On oxides and halides with a U in our tests, it missed measured formation enthalpies by 0.03 eV per atom and volumes by 1% on average. Its competing phases and elements may have used any of our builds. Put on one zero, their energies agreed within 0.13 meV per atom in nine of ten, but about one magnetic run in fifty ended in another state."}, "notes": ["A learned potential took the relaxation's first steps, and DFT finished it. No distortion of lower symmetry was looked for, except any that an order of spins or orbitals brings, so the crystal may be unstable against one.", "The hull is built from a list of measured and predicted phases of these elements, in the same method. Most of those were relaxed by a learned potential and then loosely by DFT, which in a few left the potential's cell as it was.", "The energies of the metals with a U, and of O₂, F₂ and Cl₂, each have a shift that is fitted to measured formation enthalpies.", "A label such as O1 counts that element's sites, in the structure's order.", "The formation energy is relative to hcp Mg, α-Ga, V's fitted energy and O₂'s fitted energy.", "Our list of phases has no other structure of this formula, so none was compared.", "In our tests on oxides, the gap in r²SCAN with a U missed measured ones by 0.5 eV on average, and was about as often too wide as too narrow.", "r²SCAN+U can choose the wrong magnetic order, or give one to a crystal that really has none."], "caution": "Some of these results are doubtful; see the notes after them.", "structure": {"cell": {"a": 5.863, "c": 8.391}, "sites": [["Mg", "4a", 0, 0.2485, 0], ["Ga", "4c", 0.2486, 0.2486, 0.375], ["V", "4b", 0.5, 0.2501, 0], ["O", "8d", 0.0127, 0.2567, 0.7522], ["O", "8d", 0.2555, 0.4904, 0.9956]], "relaxed_in": "r²SCAN+U (U = 1 eV on V)", "before_relaxation": {"source": "a calculated one from the Open Quantum Materials Database", "space_group": "P4_122", "cell": {"a": 5.911, "c": 8.291}, "sites": [["Mg", "4a", 0, 0.2416, 0], ["Ga", "4c", 0.2503, 0.2503, 0.375], ["V", "4b", 0.5, 0.2423, 0], ["O", "8d", 0.0069, 0.2529, 0.7541], ["O", "8d", 0.2522, 0.4899, 0.9919]]}}, "values": {"formation_energy_eV_per_atom": -2.599, "energy_above_hull_meV_per_atom": 0, "band_gap_eV": 1.48, "gap_is_direct": false, "least_direct_gap_eV": 1.56, "density_g_per_cm3": 4.81, "volume_Å3_per_atom": 10.3, "magnetic_order": "antiferromagnetic", "kind_of_order_is_decided_in_this_method": true, "net_moment_μB_per_formula_unit": 0.0, "dimensions_of_bonding": 3, "is_polar": false, "nearest_neighbours_Å": {"Ga–O": 1.87, "V–O": 1.99, "Mg–O": 2.04}, "neighbours": {"Mg": "6 O (2 at 2.04, 2 at 2.06 and 2 at 2.08 Å) [MgO₆ octahedron, angles 86 to 95°]", "Ga": "4 O (2 at 1.87 and 2 at 1.88 Å) [GaO₄ tetrahedron]", "V": "6 O (2 at 1.99, 2 at 2.01 and 2 at 2.06 Å) [VO₆ octahedron]", "O1": "1 Ga at 1.87 Å, 1 V at 1.99 Å and 2 Mg at 2.04 and 2.08 Å", "O2": "1 Ga at 1.88 Å, 2 V at 2.01 and 2.06 Å and 1 Mg at 2.06 Å"}, "shortest_distances_of_other_pairs_Å": {"Mg–V": 2.93, "Mg–Mg": 2.94, "V–V": 2.95, "Mg–Ga": 3.42, "Ga–V": 3.44, "Ga–Ga": 3.59}, "lowest_mixture_of_other_formulas": [{"formula": "MgGa2O4", "space_group": "P4_122", "share_of_atoms": 0.5, "formation_energy_eV_per_atom": -2.477, "structure_is_from": "OQMD"}, {"formula": "MgV2O4", "space_group": "I4_1/a", "share_of_atoms": 0.5, "formation_energy_eV_per_atom": -2.7, "structure_is_from": "the Materials Project"}], "energy_above_that_mixture_meV_per_atom": -11}, "notes_on_the_results": {"notes": ["Through its 6 O, Mg shares edges with 2 Mg and 4 V, and corners with 6 Ga. Through its 4 O, Ga shares corners with 6 Mg and 6 V. Through its 6 O, V shares edges with 4 Mg and 2 V, and corners with 6 Ga.", "The relaxed crystal is itself among the listed phases, one from OQMD.", "Occupations of the d shells' natural orbitals, out of 1 for each spin, with U = 1 eV on V: V, majority 0.99, 0.98, 0.27, 0.23, 0.13 and minority 0.23, 0.21, 0.10, 0.08, 0.07.", "The electrons with a U may settle in several states, and this is the lowest that a search found in this cell.", "The band gap is indirect, from X to Γ. The least direct gap lies at Γ."]}, "run_times": {"relaxation_and_ground_state": ["The learned potential PET-OMat, first guess at the structure, which DFT may not use (28 atoms): 9 s on 4 vCPUs (Intel Xeon).", "r²SCAN+U single point, 6 runs (28 atoms, spin-polarised): from 20 s (36 k-points) to 3.4 min (150 k-points) on 4 vCPUs, summing to 8.9 min.", "r²SCAN+U single point (28 atoms, 256 k-points, spin-polarised): 52 s on 16 vCPUs (AMD EPYC).", "r²SCAN+U search for the lowest filling of the orbitals, 2 runs (28 atoms, 8 k-points, spin-polarised, light settings): 11 s to 7.7 min each on 4 vCPUs.", "r²SCAN+U relaxation (28 atoms, 64 k-points, spin-polarised, 6 steps): 28 s on 16 vCPUs (AMD EPYC).", "r²SCAN+U relaxation (28 atoms, 36 k-points, spin-polarised, 5 steps): 93 s on 4 vCPUs (Intel Xeon 6975P-C).", "r²SCAN+U single point, 2 runs (28 atoms, 64 k-points, light settings): 19 s and 39 s (spin-polarised) on 4 vCPUs (AMD EPYC).", "r²SCAN+U single point, 6 runs (spin-polarised, light settings): from 13 s (28 atoms, 64 k-points) to 24 s (56 atoms, 32 k-points) on 16 vCPUs, summing to 1.9 min.", "r²SCAN+U single point with band energies (28 atoms, 150 k-points, bands at 106 k-points, spin-polarised): 60 s on 16 vCPUs (AMD EPYC).", "r²SCAN+U single point with band energies (28 atoms, 150 k-points, bands at 45 k-points, spin-polarised): 1.9 min on 4 vCPUs (Intel Xeon 6975P-C).", "Together these used 2.6 vCPU-hours."]}}